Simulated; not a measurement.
{"formula": "Yb", "space_group": "Fm-3m", "property": "relaxed structure and ground state", "method": {"name": "optB88-vdW", "program": "VASP 6.6.1", "in_general": "The crystal is relaxed with density functional theory in VASP, a plane-wave PAW code, using optB88-vdW, a nonlocal van der Waals functional, with spin. DFT starts from a learned potential's guess (PET-MAD or PET-OMat) where that lies near the starting structure, and from the starting structure too where the guess goes far. A few collinear magnetic orders are tried wherever a moment survives, and the relaxation keeps the starting symmetry unless such an order lowers it. All this is at 0 K, for perfectly ordered crystals, without zero-point energy, spin–orbit coupling or a Hubbard U. VASP gives the energies, forces and stresses, and our own optimiser moves the atoms and the cell, with the stress corrected for the finite cutoff."}, "notes": ["Yb's 4f electrons are in the valence. Functionals often place such levels poorly, and we haven't tested optB88-vdW on them."], "structure": {"cell": {"a": 5.117}, "sites": [["Yb", "4a", 0, 0, 0]], "relaxed_in": "optB88-vdW", "starting_structure": "a measured one from the Crystallography Open Database", "before_relaxation": {"space_group": "Fm-3m", "cell": {"a": 5.486}, "sites": [["Yb", "4a", 0, 0, 0]]}}, "values": {"volume_Å3_per_atom": 33.49, "density_g_per_cm3": 8.58, "formation_energy_eV_per_atom": 0.0, "band_gap_eV": 0.0, "magnetic_order": "none"}, "measured": ["Measured at an unlisted temperature: a = 5.486 Å (Spedding et al., Acta Crystallographica, 1956; COD 9010997). The relaxed volume is 18.9% smaller."], "notes_on_the_results": {"notes": ["Relaxed Yb: space group Fm-3m, 1 atom in the primitive cell, 33.49 Å³ per atom, 8.58 g/cm³", "Neighbours: Yb has 12 Yb at 3.62 Å [cuboctahedron].", "Formation energy: 0.000 eV per atom, from fcc Yb (space group Fm-3m).", "Magnetism: no moments. No lower state came from starting with parallel spins.", "Band gap (optB88-vdW): none, or under 0.05 eV, as the valence and conduction bands touch or nearly do. The density of states at the Fermi level, averaged over about 0.1 eV, is 0.84 per eV per atom."]}, "run_times": {"this_calculation": ["VASP, optB88-vdW single point, 3 runs (1 atom, light settings): from 14 s (5×5×5 k-mesh, spin-polarised) to 26 s (11×11×11 k-mesh, spin-polarised) on 16 vCPUs, summing to 57 s.", "The learned potential PET-OMat, finite-difference Hessian to precondition DFT's relaxation, 3 runs (1 atom): 4 s each on 4 vCPUs (AMD EPYC), summing to 12 s.", "VASP, optB88-vdW relaxation, 3 runs (1 atom): from 43 s (11×11×11 k-mesh, 3 steps) to 92 s (15×15×15 k-mesh, 4 steps) on 16 vCPUs, summing to 3.6 min.", "VASP, optB88-vdW single point with band energies (1 atom, 11×11×11 k-mesh, bands at 134 k-points): 35 s on 16 vCPUs (Intel Xeon).", "Together these used 84 vCPU-minutes."]}}